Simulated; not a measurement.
{"formula": "Li2PbCeBr8", "space_group": "P-1", "property": "spin–orbit splittings at the band edges", "method": {"name": "r²SCAN with spin–orbit coupling", "program": "dft", "known_error": "In our tests on 11 semiconductors with no atom heavier than tellurium, r²SCAN's split-off energies were typically 5% under the measured ones (in Carrier and Wei, arXiv:cond-mat/0403409), while its gaps are usually too narrow, and its spin splittings have had only one test against measurement (Sakano et al., arXiv:1205.3005)."}, "notes": ["The bands, and so the gap, were made self-consistent with spin–orbit coupling, with no atom moved.", "The crystal has an inversion, which with time reversal keeps every level twofold, so no band's spins are split.", "Coordinates of k are in the reciprocal axes of the conventional cell.", "The remaining notes are on the crystal's structure and ground state.", "r²SCAN leaves the 4f electron of trivalent Ce at the Fermi level, which can make an insulator a metal. A partly filled 4f shell has several states in r²SCAN, and a calculation can end in one that is up to 0.1 eV per atom above the lowest."], "caution": "The crystal's structure or ground state is in some doubt; see the notes after the results.", "structure": {"cell": {"a": 6.756, "b": 6.885, "c": 8.737, "alpha": 71.99, "beta": 90.07, "gamma": 78.34}, "sites": [["Li", "2i", 0.4572, 0.349, 0.1741], ["Pb", "1a", 0, 0, 0], ["Ce", "1b", 0, 0, 0.5], ["Br", "2i", 0.0942, 0.2695, 0.2008], ["Br", "2i", 0.1231, 0.2366, 0.6734], ["Br", "2i", 0.3822, 0.7524, 0.542], ["Br", "2i", 0.4165, 0.7372, 0.0696]], "relaxed_in": "r²SCAN+rVV10", "starting_structure": "a calculated one from the Alexandria database"}, "values": {"r²SCAN_gap_without_the_coupling_eV": 0.82, "r²SCAN_gap_with_the_coupling_eV": 0.74, "valence_top_at": "zone-boundary point k = (0, 0, 0.5)", "conduction_bottom_at": "zone-boundary point k = (0.5, 0, 0)", "valence_spin_splitting_meV": 0, "valence_spin_splitting_coefficient_α_eV_Å": 0, "conduction_spin_splitting_meV": 0, "conduction_spin_splitting_coefficient_α_eV_Å": 0}, "ground_state": {"method": "r²SCAN+rVV10", "program": "dft", "energy_above_hull_meV_per_atom": 42, "magnetic_order": "none"}, "notes_on_the_results": {"notes": ["Without the coupling, neither edge is a threefold level that lies clear of the other bands, so no split-off energy is given.", "The remaining notes are on the crystal's structure and ground state.", "Spin–orbit coupling narrows the gap in r²SCAN+rVV10 little, if at all. In our tests on such compounds of Pb, Bi or Po, that gap was typically 20 to 30% narrower than HSE06's, which may itself be too wide.", "Its Ce comes out tetravalent, with no moment, which is doubtful in a compound without N, O, F or Cl: in our tests Ce was trivalent in all 30 such compounds that had a gap and a measured structure, though most of their formulas ask for that. So the real crystal, if it exists, may have moments on Ce, and then a narrower gap or none, whatever the method's usual error."]}, "run_times": {"this_property": ["r²SCAN single point (12 atoms, 24 k-points): 17 s on 4 vCPUs (Intel Xeon).", "r²SCAN single point (12 atoms, 120 k-points): 14 s on 16 vCPUs (Intel Xeon).", "r²SCAN single point with band energies, 2 runs (12 atoms, 72 k-points): 14 s (bands at 195 k-points) and 15 s (bands at 30 k-points) on 16 vCPUs (Intel Xeon).", "r²SCAN+SOC single point with band energies (12 atoms, 48 k-points, with a search for the band edges over many further k-points): 9 s on 16 vCPUs (AMD EPYC).", "Together these used 15 vCPU-minutes."]}}